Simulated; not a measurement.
{"formula": "Rb5NaO2Se", "space_group": "P4/mmm", "property": "band gap", "method": {"name": "HSE06, without phonons or spin–orbit coupling, but for the values that name the coupling", "program": "dft", "known_error": "In our tests on 150 semiconductors to which it gave 1 to 4 eV, HSE06 missed the measured gap by 0.3 eV on average, and was up to about 1 eV too narrow in ionic ones."}, "values": {"band_gap_eV": 1.73, "gap_type": "indirect, but nearly direct", "valence_top_at": "Z", "conduction_bottom_at": "Γ", "least_direct_gap_eV": 1.74, "least_direct_gap_at": "Γ", "band_gap_with_spin_orbit_eV": 1.73}, "structure": {"cell": {"a": 5.412, "c": 10.168}, "sites": [["Rb", "1a", 0, 0, 0], ["Rb", "4i", 0, 0.5, 0.2294], ["Na", "1b", 0, 0, 0.5], ["O", "2g", 0, 0, 0.2877], ["Se", "1c", 0.5, 0.5, 0]], "relaxed_in": "r²SCAN+rVV10", "starting_structure": "a calculated one from the Alexandria database"}, "ground_state": {"method": "r²SCAN+rVV10", "program": "dft", "energy_above_hull_meV_per_atom": 59, "band_gap_eV": 0.79, "magnetic_order": "none"}, "notes_on_the_results": {"notes": ["Spin–orbit coupling doesn't change the gap in r²SCAN on this structure, and so is taken not to change HSE06's."]}, "run_times": {"this_property": ["HSE06 single point with band energies (9 atoms, 75 k-points, bands at 4 k-points): 16 s on 16 vCPUs (Intel Xeon).", "r²SCAN single point, 2 runs (9 atoms): 7 s (36 k-points) and 15 s (128 k-points) on 4 vCPUs.", "r²SCAN single point with band energies, 2 runs (9 atoms, 72 k-points): 5 s (bands at 11 k-points) and 11 s (bands at 63 k-points) on 4 vCPUs (AMD EPYC).", "r²SCAN+SOC single point with band energies (9 atoms, 75 k-points, with a search for the band edges over many further k-points): 7 s on 16 vCPUs (Intel Xeon).", "Together these used 8.7 vCPU-minutes.", "Of these, the runs added for a study of the band edges with spin–orbit coupling (methods run: r²SCAN, r²SCAN+SOC) used 4.4 vCPU-minutes.", "A calculation may also rest on runs that weren't added for it."]}}